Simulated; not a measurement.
{"formula": "Y2Zr8O19", "space_group": "P-4m2", "property": "surface energy and band edges", "of": {"face": "(1 0 1)", "terminations": ["2 O, with YZr at 0.15 Å beneath it as cut", "2 O, with 2 Zr at 0.20 Å, 2 O at 0.35 Å, 2 O at 0.71 Å, YZr at 0.91 Å, 2 O at 1.10 Å, 2 O at 1.49 Å, 2 Zr at 1.64 Å, 2 O at 1.85 Å, 2 O at 2.20 Å and 2 Zr at 2.35 Å beneath it as cut"]}, "method": {"name": "r²SCAN on a slab", "program": "dft"}, "notes": ["The cut breaks 16.8 Zr–O (2.10 to 2.35 Å) and 3.2 Y–O (2.08 to 2.37 Å) bonds per nm², for the two new faces together.", "The slab's two sides differ, so its energy and stress are their means, and any pair of numbers is in the order of the terminations.", "The slab is bare and stoichiometric. A learned potential (PET-OMat) chose its cut.", "The remaining notes are on the crystal's structure and ground state.", "The gap in r²SCAN is typically 20 to 30% too narrow, by our tests."], "caution": "Some of these results are doubtful; see the notes after them.", "structure": {"cell": {"a": 3.623, "c": 26.03}, "sites": [["Y", "2g", 0, 0.5, 0.4415], ["Zr", "2g", 0, 0.5, 0.0488], ["Zr", "2g", 0, 0.5, 0.2454], ["Zr", "2g", 0, 0.5, 0.6555], ["Zr", "2g", 0, 0.5, 0.8532], ["O", "1a", 0, 0, 0], ["O", "1b", 0.5, 0.5, 0], ["O", "1c", 0.5, 0.5, 0.5], ["O", "2e", 0, 0, 0.1017], ["O", "2e", 0, 0, 0.2028], ["O", "2e", 0, 0, 0.3031], ["O", "2e", 0, 0, 0.4022], ["O", "2f", 0.5, 0.5, 0.0942], ["O", "2f", 0.5, 0.5, 0.1898], ["O", "2f", 0.5, 0.5, 0.287], ["O", "2f", 0.5, 0.5, 0.3855]], "relaxed_in": "r²SCAN", "starting_structure": "a calculated one from the Alexandria database", "slab": {"atoms": 145, "thickness_A": 17.9, "surface_cell": {"a": 3.62, "b": 26.28, "gamma": 90.0}}}, "values": {"mean_surface_energy_J_per_m2": null, "ionisation_energy_eV": null, "electron_affinity_eV": null}, "ground_state": {"method": "r²SCAN", "program": "dft", "energy_above_hull_meV_per_atom": 103, "magnetic_order": "none"}, "notes_on_the_results": {"notes": ["As cut, the slab has an electric field inside, from a polar cut or from charge that passes between its sides, and it wasn't relaxed. Another termination of this face needn't have one. Such a field tilts a slab's levels, and makes its energy depend on its thickness. So its figures are unreliable, and none is given as a value."], "on_the_method": {"known_error": "None applies, since it gives no value."}}, "run_times": {"this_property": ["The learned potential PET-OMat, first guess at the structure, which DFT may not use (29 atoms): 10 s on 4 vCPUs (AMD EPYC).", "The learned potential PET-OMat, screening and relaxations of candidate slabs, 6 runs: from 2.0 min (at most 128 atoms, 1 face) to 11 min (at most 200 atoms, 6 faces) on 16 vCPUs (AMD EPYC), summing to 31 min.", "r²SCAN single point, 18 runs: from 17 s (58 atoms, 36 k-points, cell with vacuum) to 14 min (145 atoms, 45 k-points, cell with vacuum) on 16 vCPUs, summing to 64 min.", "r²SCAN single point, 9 runs (29 atoms): from 9 s (16 k-points, cell with vacuum) to 44 s (36 k-points, cell with vacuum) on 4 vCPUs, summing to 3.5 min.", "r²SCAN relaxation in a fixed cell, 4 runs (25 k-points, cell with vacuum): from 18 s (58 atoms, 5 steps) to 38 s (29 atoms, 6 steps) on 16 vCPUs, summing to 1.9 min.", "r²SCAN single point with band energies, 2 runs (58 atoms, 36 k-points, bands at 39 k-points, cell with vacuum): 33 to 34 s each on 16 vCPUs (AMD EPYC).", "r²SCAN single point with band energies, 2 runs (29 atoms, bands at 1 k-point): 19 s (32 k-points) and 21 s (49 k-points) on 4 vCPUs (Intel Xeon).", "HSE06 single point with band energies (29 atoms, 49 k-points, bands at 4 k-points): 81 s on 16 vCPUs (Intel Xeon).", "HSE06 single point, 2 runs (29 atoms, 16 k-points, cell with vacuum): 28 to 51 s each on 16 vCPUs.", "Together these used 27 vCPU-hours.", "These runs were for 7 cuts of its faces together."]}}